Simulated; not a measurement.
{"material": "Zr₅Si₃ on ZnSe(110)", "family": "semiconductors under one contact", "design": {"semiconductor": "ZnSe", "face": "(110)", "contact": "Zr5Si3"}, "name": "Zr₅Si₃ on ZnSe(110)", "semiconductor": "ZnSe", "semiconductor_face": "(110)", "contact": "Zr5Si3", "contact_structure": "Mn₅Si₃ type", "contact_space_group": "P6_3/mcm", "spin": "none, so any magnetic order is left out", "terminating_element": null, "segregated_element": null, "method": "Periodic cells of alternating semiconductor and contact, each with two interfaces and its own orientation of the contact, which takes the strain. The learned potential PET-MAD chose each cell's endings and arrangement. Our DFT code then relaxed all but the semiconductor's middle in r²SCAN (PAW, 480 eV). A barrier joins r²SCAN's Fermi level to the bulk's HSE06 band edges through the electrostatic potential in that middle, with spin–orbit coupling in the valence edge. It and the interface energy are means of the cell's two interfaces. The interface energy is against the bulk semiconductor and the strained contact, whose strain energy is the learned potential's, at the chemical potentials given, which are in the middle of any range that is left free, and against the pure element for any added atoms. That with no reservoir has each cell at the potentials that favour it least, of those that the two crystals allow. A relaxation has settled once its forces are under 0.12 eV/Å and the next step promises under 0.03 eV, or once they are under 0.35 eV/Å and two steps have gained under 0.03 eV.", "check_against_measurements": {"summary": "The calculated electron barriers were compared with 84 published values, for cleanly laid metals and a few silicides on 16 semiconductors, and their difference between two semiconductors under one contact was 0.42 eV off (root mean square), or 0.38 eV without two partly finished cases. Diamond, SiC, GaN and ZnO were then set aside, as their barriers had been 0.6 to 1.2 eV off in separate checks of changing the contact, and on the other eleven it was 0.30 eV off, against 0.58 eV for predicting none, with barriers that were 0.16 eV too low on average, and nearly 0.4 eV on ZnS, ZnTe and CdTe. The difference between two contacts on one III–V crystal was worse than predicting none, and so was that between two nitrides or other such compounds on Si or Ge. On Ge, counting a later comparison, six of the seven contacts that were calculated under 0.35 eV measure 0.49 to 0.60. The ordered alloys, InAs, GaSb, AlSb, AlP, BP, BAs, BeTe, CdSe, the polar faces of CdS, compound contacts on any of these but Si and Ge, hole barriers, interface energies and the effect of changing the face are unchecked.", "properties": {"electron barrier": {"bar": "missed, with an error in a change of 0.42 eV, against a bar of 0.40 and 1.50 for predicting no change, once two partly finished cases are counted", "least_change_taken_as_resolved": "0.45 eV"}}, "failed": {"a barrier's change between two contacts on one III–V crystal": "an error in a change of 0.22 eV, against a bar of 0.40 and 0.17 for predicting no change", "a barrier's change between two nitrides or other such compounds on Si or Ge": "an error in a change of 0.36 eV, against a bar of 0.40 and 0.26 for predicting no change"}}, "notes": ["with one cell, the barrier is that of the arrangement found, and another search could give a different one", "every interface is clean and at 0 K; the search lets the outer 3 to 4 Å of each crystal mix, which for a reactive metal can take up most or all of the contact, as that may be only 11 Å thick", "the search is short and can miss the lowest arrangement, and the barriers have no image lowering or band bending", "the k-mesh is shifted to leave out the zone's centre, so states at a band's very edge aren't sampled; a negative barrier means that the Fermi level lies in the band, and its size is rough", "VASP supplied the band edges' small steps from the k-mesh to the true extrema, and the spin–orbit shift"], "caution": "Some of these results are doubtful; see the notes after them.", "electron_barrier_eV": 0.25, "hole_barrier_eV": 2.04, "hse06_band_gap_eV": 2.29, "interface_energy_J_per_m2": 0.21, "interface_energy_with_no_reservoir_J_per_m2": 1.34, "values_are": "means over the cells", "cells_without_a_result": 0, "barrier_standard_error_eV": 0.44, "barrier_standard_error_is": "from the difference between a cell's two interfaces", "chemical_potentials_against_the_elements_eV": {"Zn": -0.85, "Se": -0.85, "Zr": -0.7, "Si": -1.17}, "cells": [{"contact_face": "(10-10)", "contact_strains_percent": [1.7, 0.2], "area_angstrom2": 45.4, "formula": "Se26Si10Zn22Zr21", "electron_barrier_eV": 0.25, "hole_barrier_eV": 2.04, "interface_energy_J_per_m2": 0.21, "rough_electron_barriers_at_the_semiconductors_upper_and_lower_faces_from_the_field_in_its_middle_eV": [0.68, -0.19], "k_mesh": [6, 4, 1], "largest_force_eV_per_angstrom": 0.076, "relaxation_settled": true, "thickest_mixed_layer_angstrom": 0.1, "contact_atoms": 31, "contact_atoms_over_3.6_angstrom_from_the_semiconductors": 19, "structure_from_the_learned_potential": {"lattice_angstrom": [[0.0, 5.667, 0.0], [-8.015, 0.0, 0.0], [3.655, 2.039, 38.605]], "species": ["Si", "Si", "Zr", "Zr", "Zr", "Zr", "Zr", "Zr", "Se", "Se", "Se", "Se", "Zn", "Zn", "Zn", "Zn", "Se", "Se", "Se", "Se", "Zn", "Zn", "Se", "Se", "Zn", "Zn", "Se", "Se", "Zn", "Zn", "Se", "Se", "Zn", "Zn", "Se", "Se", "Zn", "Zn", "Se", "Se", "Zn", "Zn", "Se", "Se", "Zn", "Zn", "Se", "Se", "Zn", "Zn", "Zn", "Zn", "Se", "Se", "Se", "Zr", "Se", "Zr", "Zr", "Zr", "Zr", "Si", "Si", "Si", "Si", "Zr", "Zr", "Zr", "Zr", "Si", "Zr", "Zr", "Si", "Zr", "Zr", "Zr", "Zr", "Si", "Si"], "cartesian_positions_angstrom": [[-1.659, 0.494, -15.302], [-6.524, 3.258, -15.271], [-4.093, 1.867, -14.947], [-4.118, 4.736, -14.914], [-7.076, 0.478, -14.355], [-1.088, 3.248, -14.331], [-2.15, 0.622, -12.707], [-6.007, 3.039, -12.692], [-3.32, 3.356, -12.625], [0.007, 4.707, -12.148], [-6.012, 1.573, -10.175], [-1.97, 1.42, -10.018], [-7.946, 5.76, -9.85], [-4.045, 0.262, -9.686], [-6.024, 2.798, -8.013], [-1.997, 2.867, -7.969], [-7.992, 4.23, -8.011], [-4.034, 4.228, -8.031], [-6.011, 1.417, -6.011], [-2.004, 1.417, -6.011], [-4.007, 0.0, -6.011], [0.0, 0.0, -6.011], [-4.007, 4.25, -4.007], [0.0, 4.25, -4.007], [-2.004, 2.834, -4.007], [-6.011, 2.834, -4.007], [-2.004, 1.417, -2.004], [-6.011, 1.417, -2.004], [0.0, 0.0, -2.004], [-4.007, 0.0, -2.004], [0.0, 4.25, 0.0], [-4.007, 4.25, 0.0], [-6.011, 2.834, 0.0], [-2.004, 2.834, 0.0], [-6.011, 1.417, 2.004], [-2.004, 1.417, 2.004], [-4.007, 0.0, 2.004], [0.0, 0.0, 2.004], [-4.007, 4.25, 4.007], [0.0, 4.25, 4.007], [-2.004, 2.834, 4.007], [-6.011, 2.834, 4.007], [-2.004, 1.417, 6.011], [-6.011, 1.417, 6.011], [0.0, 0.0, 6.011], [-4.007, 0.0, 6.011], [-3.968, 4.249, 8.004], [-0.036, 4.217, 8.029], [-5.99, 2.906, 7.941], [-2.024, 2.736, 8.088], [-0.086, 5.826, 9.82], [-3.905, 5.69, 9.946], [-5.984, 1.41, 9.884], [-2.024, 1.516, 10.222], [-4.205, 4.065, 11.92], [-6.41, 2.627, 12.263], [-7.669, 5.079, 12.314], [-3.429, 2.504, 13.992], [-5.435, 5.427, 13.994], [-0.398, 1.078, 14.494], [-0.438, 3.878, 14.602], [-2.848, 5.376, 14.899], [-5.996, 2.48, 14.893], [-1.992, 2.45, 16.426], [-6.878, 5.334, 16.419], [-4.419, 3.93, 16.79], [-4.432, 1.097, 16.82], [-7.418, 2.491, 17.362], [-1.434, 5.34, 17.386], [-5.314, 2.509, 19.115], [-2.474, 2.501, 19.108], [-6.391, 5.339, 19.113], [-3.548, 5.338, 19.114], [-7.429, 2.506, 20.849], [-1.445, 5.341, 20.865], [-4.426, 1.089, 21.44], [-4.434, 3.924, 21.412], [-1.992, 2.508, 21.789], [-6.869, 5.359, 21.806]]}, "structure_relaxed_in_r2scan": {"lattice_angstrom": [[0.0, 5.667, 0.0], [-8.015, 0.0, 0.0], [3.66, 2.061, 38.592]], "species": ["Si", "Si", "Zr", "Zr", "Zr", "Zr", "Zr", "Zr", "Se", "Se", "Se", "Se", "Zn", "Zn", "Zn", "Zn", "Se", "Se", "Se", "Se", "Zn", "Zn", "Se", "Se", "Zn", "Zn", "Se", "Se", "Zn", "Zn", "Se", "Se", "Zn", "Zn", "Se", "Se", "Zn", "Zn", "Se", "Se", "Zn", "Zn", "Se", "Se", "Zn", "Zn", "Se", "Se", "Zn", "Zn", "Zn", "Zn", "Se", "Se", "Se", "Zr", "Se", "Zr", "Zr", "Zr", "Zr", "Si", "Si", "Si", "Si", "Zr", "Zr", "Zr", "Zr", "Si", "Zr", "Zr", "Si", "Zr", "Zr", "Zr", "Zr", "Si", "Si"], "cartesian_positions_angstrom": [[-1.666, 0.488, -15.313], [-6.534, 3.282, -15.276], [-4.106, 1.865, -14.964], [-4.115, 4.729, -14.921], [-7.093, 0.492, -14.308], [-1.092, 3.247, -14.315], [-2.216, 0.641, -12.728], [-6.024, 3.031, -12.702], [-3.33, 3.317, -12.617], [-0.016, 4.711, -12.132], [-5.998, 1.552, -10.15], [-1.942, 1.43, -10.007], [-7.942, 5.732, -9.891], [-4.016, 0.282, -9.698], [-6.024, 2.792, -8.043], [-1.994, 2.861, -8.007], [-7.991, 4.229, -7.987], [-4.026, 4.234, -8.015], [-6.011, 1.417, -6.011], [-2.004, 1.417, -6.011], [-4.007, 0.0, -6.011], [0.0, 0.0, -6.011], [-4.007, 4.25, -4.007], [0.0, 4.25, -4.007], [-2.004, 2.834, -4.007], [-6.011, 2.834, -4.007], [-2.004, 1.417, -2.004], [-6.011, 1.417, -2.004], [0.0, 0.0, -2.004], [-4.007, 0.0, -2.004], [0.0, 4.25, 0.0], [-4.007, 4.25, 0.0], [-6.011, 2.834, 0.0], [-2.004, 2.834, 0.0], [-6.011, 1.417, 2.004], [-2.004, 1.417, 2.004], [-4.007, 0.0, 2.004], [0.0, 0.0, 2.004], [-4.007, 4.25, 4.007], [0.0, 4.25, 4.007], [-2.004, 2.834, 4.007], [-6.011, 2.834, 4.007], [-2.004, 1.417, 6.011], [-6.011, 1.417, 6.011], [0.0, 0.0, 6.011], [-4.007, 0.0, 6.011], [-3.967, 4.25, 7.996], [-0.036, 4.207, 8.008], [-5.984, 2.904, 7.976], [-2.033, 2.728, 8.111], [-0.078, 5.799, 9.84], [-3.902, 5.672, 10.006], [-5.98, 1.373, 9.873], [-2.009, 1.498, 10.205], [-4.186, 4.02, 11.903], [-6.435, 2.645, 12.232], [-7.665, 5.072, 12.298], [-3.434, 2.485, 13.989], [-5.425, 5.441, 14.001], [-0.407, 1.067, 14.515], [-0.4, 3.906, 14.61], [-2.83, 5.412, 14.909], [-6.001, 2.494, 14.888], [-1.994, 2.466, 16.415], [-6.858, 5.36, 16.424], [-4.414, 3.944, 16.77], [-4.442, 1.119, 16.792], [-7.445, 2.51, 17.384], [-1.422, 5.369, 17.408], [-5.317, 2.531, 19.101], [-2.487, 2.517, 19.111], [-6.4, 5.352, 19.113], [-3.562, 5.344, 19.103], [-7.453, 2.516, 20.817], [-1.452, 5.349, 20.834], [-4.439, 1.101, 21.42], [-4.438, 3.94, 21.396], [-2.015, 2.52, 21.803], [-6.872, 5.366, 21.818]]}}], "notes_on_the_results": {"notes": ["in cell 1 the two interfaces together are rich in the semiconductor's anions, as the search could choose among a face's endings and add atoms; a real contact with fewer to draw on could have another barrier", "at electron barriers under 0.22 eV the Fermi level is inside r²SCAN's own conduction band, whose electrons may hold the barrier up", "the search could add or remove atoms at the chemical potentials given, as if from a reservoir, and the interface energy includes what that gained; had the two crystals been their only source, with pure elements left over, the same cells would give 1.34 J/m², or less if those elements reacted in turn", "the calculated gap is 0.2 to 0.4 eV narrower than the measured one"]}, "run_times": ["structure search with the learned potential PET-MAD (79 atoms): 502 s on 16 vCPUs (AMD EPYC).", "r²SCAN relaxation in our DFT code (79 atoms): 86 s on 16 vCPUs (AMD EPYC).", "r²SCAN single point in our DFT code (79 atoms): 351 s on 16 vCPUs (AMD EPYC)."]}